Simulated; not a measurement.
{"formula": "La3NiGe3", "space_group": "C2/m", "property": "orbital make-up of the electronic states", "method": {"name": "r²SCAN, with Löwdin's projections of the states", "program": "our DFT code", "known_error": "In our tests on 61 crystals, our DFT code and VASP agreed within 0.05 eV on a centre and 1 point on a share nine times in ten, but another choice of orbitals often changes a share by 10 to 60% of itself, and typically moves a centre by 0.1 eV, or by 0.3 for an early metal's d and 0.7 for a metal's p."}, "notes": ["Our DFT code projects the states on free atoms' orbitals, made orthogonal by Löwdin's method, and our own script averages over energy, so counts and shares are approximate.", "A shell's centre is the mean energy of the middle 80% of its filled states, over all its element's atoms, and its marks are the means around their 10% and 90% points. Its count includes its share of the bonds, so a formally empty shell has one too.", "Energies are from the Fermi level, and states are counted down to −12 eV, or −17 for La 5d, Ge 4s and Ge 4p. A shell may have gaps between its marks, so its centre is a mean and needn't be a level. Weight in a distant band can pull a mark far out, and the centre too.", "Densities of states are of both spins, and are converged to about 5%, except beside narrow peaks and in dips. Those at the Fermi level are averaged over about 0.1 eV, so beside a steep edge they take in its tail.", "The rest of the states lies in shells that aren't named, such as most elements' outer s, or in no orbital, as between the atoms. Most metals' empty p shells aren't projected on, so their neighbours' counts and shares take in part of that weight.", "The d shell of La is wide enough to take in part of the neighbours' states, so its weight in the filled states and at the Fermi level can be too high.", "The f shell of La is empty in the free atom, so its count is mixed in from other states, and its weight in the filled states and at the Fermi level depends much on the projection.", "The remaining notes are on the crystal's structure and ground state.", "r²SCAN can give a metal moments that are too large, or that the real one lacks, and can choose the wrong order."], "caution": "The crystal's structure or ground state is in some doubt; see the notes after the results.", "structure": {"cell": {"a": 11.362, "b": 4.372, "c": 14.528, "beta": 110.47}, "sites": [["La", "4i", 0.031, 0, 0.3897], ["La", "4i", 0.1052, 0, 0.9205], ["La", "4i", 0.2487, 0, 0.2346], ["Ni", "4i", 0.2621, 0, 0.6081], ["Ge", "4i", 0.3287, 0, 0.4587], ["Ge", "4i", 0.3935, 0, 0.9232], ["Ge", "4i", 0.4514, 0, 0.7603]], "relaxed_in": "r²SCAN", "starting_structure": "a calculated one from the Alexandria database"}, "values": {"filled_shells": {"La 5d": {"electrons_per_atom": 2.2, "centre_eV": -2.06, "lower_mark_eV": -7.0, "upper_mark_eV": -0.4}, "La 4f": {"electrons_per_atom": 0.2, "centre_eV": -1.54, "lower_mark_eV": -4.7, "upper_mark_eV": -0.3}, "Ni 3d": {"electrons_per_atom": 8.8, "centre_eV": -1.76, "lower_mark_eV": -2.7, "upper_mark_eV": -0.8}, "Ge 4s": {"electrons_per_atom": 1.4, "centre_eV": -8.34, "lower_mark_eV": -9.8, "upper_mark_eV": -5.4}, "Ge 4p": {"electrons_per_atom": 2.8, "centre_eV": -2.35, "lower_mark_eV": -4.8, "upper_mark_eV": -0.7}}, "states_at_the_fermi_level_per_eV_per_atom": 0.5, "mean_states_per_eV_per_atom_in_ranges_from_the_fermi_level": {"−1.5 to 0 eV": 0.82, "−0.3 to 0 eV": 0.51, "0 to 0.3 eV": 0.64, "0 to 1.5 eV": 0.68}, "shares_at_the_fermi_level_percent": {"La 5d": 53, "Ge 4p": 20, "Ni 3d": 14, "La 4f": 5, "Ge 4s": 1, "the rest": 6}, "states_at_the_fermi_level_per_eV_per_atom_of_its_element": {"La 5d": 0.62, "La 4f": 0.063, "Ni 3d": 0.5, "Ge 4s": 0.014, "Ge 4p": 0.23}}, "ground_state": {"method": "r²SCAN", "program": "our DFT code", "energy_above_hull_meV_per_atom": 55, "magnetic_order": "ferromagnetic", "kind_of_order_is_decided_in_this_method": false}, "notes_on_the_results": {"notes": ["Within 1.5 eV of the Fermi level the density of states, per eV and atom and averaged over about 0.1 eV, is highest (1.44) at the lower end of that range. Within 1.5 eV of the Fermi level it is lowest (0.44) at −0.10 eV.", "The remaining notes are on the crystal's structure and ground state.", "The magnetic order is undecided, since the lowest states are too close to rank with confidence."]}, "run_times": {"this_property": ["Our DFT code, r²SCAN single point with density of states (14 atoms, 9×9×9 k-mesh, 16×16×16 k-mesh for the density of states, spin-polarised): 13 min on 16 vCPUs (AMD EPYC)."]}}